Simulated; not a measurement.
{"material": "amorphous SiO₂/largely crystalline HfO₂ with an oxide layer of 75% Ti and 25% Be", "family": "dipole layers between amorphous silica and largely crystalline hafnia", "design": {"dopant": "Ti", "codopant": "Be", "share": 25}, "added_cations_1e14_per_cm2": {"Be": 1.81, "Ti": 5.44}, "method": "Learned potentials made this structure. NEP89 quenched the two films, and PET-MAD relaxed them, and then, with every mass set to 25 u, melted the middle of the stack at 5000 K, held it at 3200 K for 4.5 ps, cooled it to 1400 K in 9 ps and then to 100 K, and relaxed it. r²SCAN at 500 eV (PAW, Γ point, dipole correction) then relaxed it for up to 12 steps, towards 0.12 eV/Å. Atoms tagged 0 stayed where the potentials put them, and those tagged 2 moved as one body. The undoped stacks' and crystalline oxides' values were calculated beforehand in the DFT code, with the same PAW files. A threshold shift is the vacuum step of a blank, which is the same stack with a layer of HfO₂, less this stack's.", "check_against_measurements": "This method missed its check: for six elements, differences between mean shifts were 0.32 V off, where 0.25 was allowed and predicting no change gives 0.44. That supports a large change's direction, and not its size. The other quantities are unchecked. No measured shift was compared for Be. Measured with Ti alone, in other stacks: about +0.25 V for 1 nm of its oxide (Maeng et al., Applied Physics Letters 96, 082905, 2010).", "limits": "There is no silicon channel, gate metal or fixed charge, and the layer was put at the interface by hand. The potentials have no explicit long-range electrostatics. PET-MAD's energies favour large dipoles more than r²SCAN's do, so it probably exaggerates differences between layers. The slab's free faces can set its gap. The melt's height is fixed by an assumed volume for each oxide, which the added thickness mostly repeats.", "note": "This is one small glass. Its step scatters from glass to glass by 0.6 to 1.2 V, depending on the layer, so only the mean of many is a prediction. A state's shares are as the DFT code divides it among the atoms, and another division would give other shares.", "zero_of_the_shifts": "The blank only adds HfO₂ to HfO₂, which should shift nothing, yet its vacuum step lies 0.26 ± 0.05 V from that of the stack with no layer, for an unknown cause. So the zero of these shifts is unsure by about that much, and those from the blank were mostly more negative than the measured ones. This layer's mean shift is negative from the blank and positive from the stack with no layer, so the calculation doesn't show which way it moves a threshold.", "threshold_shift_of_all_cells_V": {"mean": -0.066, "standard_error": 0.066, "cells": 126, "mean_from_the_stack_with_no_layer": 0.199}, "r2SCAN": {"vacuum_step_hafnia_less_silica_eV": -2.568, "slab_gap_eV": 2.464, "highest_filled_state_shares": {"O": 0.94, "Si": 0.04, "Hf": 0.0, "Ti": 0.0, "Be": 0.01}, "lowest_empty_state_shares": {"O": 0.19, "Si": 0.0, "Hf": 0.03, "Ti": 0.77, "Be": 0.01}, "threshold_shift_V": 0.865, "largest_force_left_eV_per_angstrom": 0.041, "dopants": {"Be": {"effective_coordination_number": 3.28, "oxygen_bond_angstrom": 1.621, "share_of_its_oxygens_on_Si": 0.43, "share_of_its_oxygens_on_Hf": 0.71}, "Ti": {"effective_coordination_number": 4.3, "oxygen_bond_angstrom": 1.86, "share_of_its_oxygens_on_Si": 0.36, "share_of_its_oxygens_on_Hf": 0.55}}, "Si_O_Si_bridges": 42, "oxygens_on_one_Si": 12, "O_O_bonds": 0}, "structure_from_the_learned_potentials": {"cell_angstrom": [10.5, 10.5, 29.0], "elements": "O O O O O Si Si Si Si O Si Si O O O O O O O O Si Si O O Si Si O O O O Si O O Si Si O O Si O O Si Si Si Si O Si O O O O O O Si Si O O O Si O O O O O Si O O O O O Si O O Hf O Hf Hf Hf Hf O O O O O O O O O O O Hf O O O O O O O O O O O O O O Hf Hf Hf O O O O O Hf Hf Hf O O O O O Hf Hf Hf Hf Hf Hf O Hf O Hf Hf O O O O O Hf Hf O O Hf O O O O Ti Ti Ti Be O O O O O O O O O O Be Ti O Ti Ti O O", "tags": "0110100111100100111001010110001111000011111110111000011100000000001110012211112111212112212221211212122112122121212112121221222211221111212221121111111111111111111111", "positions_angstrom": [[1.5, 6.109, 8.833], [9.984, 9.349, 12.085], [7.484, 10.15, 12.28], [9.453, 1.032, 5.506], [7.114, 5.378, 10.699], [4.208, 8.184, 6.511], [9.647, 2.476, 6.301], [6.993, 6.409, 11.96], [9.914, 7.727, 11.879], [3.941, 9.232, 10.828], [8.128, 4.57, 9.709], [3.072, 6.487, 8.699], [7.533, 4.379, 8.202], [0.286, 6.927, 13.002], [8.498, 3.562, 5.887], [2.8, 2.696, 7.825], [2.31, 1.562, 10.204], [0.455, 3.025, 11.368], [5.736, 7.391, 11.69], [9.347, 2.106, 7.864], [7.524, 4.675, 6.616], [9.391, 2.911, 11.802], [7.769, 8.031, 7.944], [2.736, 3.138, 12.486], [6.704, 9.218, 7.974], [0.007, 6.58, 9.121], [8.38, 7.254, 11.975], [3.265, 4.152, 5.74], [8.193, 6.123, 6.231], [9.105, 8.671, 5.704], [1.757, 2.084, 11.682], [5.072, 10.324, 13.38], [9.071, 0.276, 10.004], [6.205, 0.691, 12.551], [9.963, 10.041, 6.017], [0.976, 9.902, 5.498], [5.645, 8.907, 6.789], [2.952, 1.328, 8.689], [5.585, 0.834, 11.078], [1.473, 0.868, 12.762], [7.318, 5.465, 14.947], [4.198, 7.684, 11.279], [8.923, 0.003, 11.604], [2.417, 3.856, 13.918], [9.516, 5.38, 9.493], [2.338, 2.895, 6.268], [6.531, 2.115, 13.118], [3.737, 6.652, 10.14], [6.768, 5.785, 13.448], [3.351, 7.867, 7.864], [0.69, 3.065, 6.136], [9.98, 10.101, 7.639], [4.397, 5.188, 6.379], [4.975, 10.247, 10.09], [5.984, 9.18, 9.408], [8.884, 5.94, 15.065], [5.934, 4.643, 6.176], [2.359, 10.478, 6.113], [3.961, 5.355, 7.947], [3.424, 9.337, 5.691], [2.252, 0.192, 7.745], [2.692, 1.472, 5.518], [4.458, 0.77, 8.953], [8.807, 7.499, 6.838], [10.143, 7.243, 7.701], [4.354, 6.725, 5.764], [0.016, 7.569, 10.389], [8.51, 3.18, 10.435], [9.322, 1.369, 12.302], [9.003, 0.622, 8.421], [7.481, 0.161, 7.991], [7.329, 3.822, 15.156], [4.055, 5.06, 23.074], [5.205, 3.309, 23.498], [8.311, 8.923, 19.393], [8.311, 2.602, 16.598], [0.827, 6.88, 17.8], [0.46, 10.276, 18.061], [10.455, 3.319, 23.502], [1.663, 10.328, 19.813], [4.734, 8.453, 17.801], [1.908, 8.674, 17.776], [2.763, 3.317, 23.449], [9.944, 8.374, 18.224], [5.526, 5.061, 21.684], [7.414, 4.212, 17.704], [9.493, 0.1, 19.637], [5.525, 8.562, 21.682], [10.452, 10.318, 23.497], [5.741, 10.259, 17.861], [8.01, 10.316, 23.448], [8.052, 8.566, 21.49], [5.526, 1.564, 21.679], [1.882, 4.983, 17.878], [2.76, 10.314, 23.445], [3.946, 2.183, 17.655], [4.316, 6.86, 19.619], [2.804, 1.569, 21.49], [1.741, 6.866, 19.718], [2.803, 8.568, 21.485], [4.156, 10.484, 19.232], [5.202, 10.313, 23.495], [5.2, 6.811, 23.497], [9.993, 5.424, 18.582], [5.868, 6.814, 17.895], [1.391, 10.319, 21.972], [8.31, 10.126, 15.691], [8.054, 5.065, 21.493], [10.451, 6.815, 23.498], [6.259, 9.832, 15.698], [8.009, 6.819, 23.448], [4.792, 5.071, 17.939], [6.644, 3.313, 21.972], [2.946, 1.674, 19.419], [1.394, 3.319, 21.974], [6.733, 10.143, 19.77], [7.289, 6.732, 19.45], [8.055, 1.568, 21.491], [9.834, 9.417, 14.725], [8.012, 3.316, 23.449], [5.598, 3.256, 18.314], [4.053, 8.562, 23.071], [9.303, 8.566, 23.076], [8.276, 4.735, 19.417], [6.64, 6.813, 21.973], [9.306, 5.065, 23.077], [2.759, 6.818, 23.441], [4.058, 1.562, 23.073], [1.482, 1.679, 17.957], [3.227, 5.146, 19.425], [6.642, 10.314, 21.972], [0.275, 8.568, 21.686], [6.655, 1.628, 17.527], [6.782, 3.406, 19.947], [4.395, 7.708, 14.989], [1.617, 3.353, 19.886], [9.307, 1.568, 23.077], [3.217, 8.608, 19.334], [0.276, 1.572, 21.686], [2.804, 5.063, 21.488], [1.389, 6.817, 21.969], [7.354, 8.908, 17.634], [10.156, 3.326, 16.789], [0.275, 5.067, 21.684], [3.22, 7.379, 12.513], [2.896, 7.13, 14.237], [0.049, 5.797, 14.446], [0.952, 10.174, 14.136], [9.128, 1.548, 20.173], [3.122, 5.281, 14.19], [9.26, 0.585, 17.138], [8.198, 1.456, 14.973], [9.433, 2.959, 19.441], [6.562, 6.302, 16.116], [1.23, 0.429, 15.845], [4.178, 3.335, 19.818], [2.835, 2.771, 15.081], [8.778, 3.722, 13.028], [1.082, 6.655, 15.73], [7.657, 2.872, 13.821], [0.468, 3.726, 18.327], [3.912, 0.127, 16.233], [4.622, 9.546, 14.911], [2.697, 1.526, 16.322], [2.284, 9.028, 14.314], [0.824, 4.197, 14.119]]}, "structure_after_r2SCAN": {"cell_angstrom": [10.5, 10.5, 29.0], "elements": "O O O O O Si Si Si Si O Si Si O O O O O O O O Si Si O O Si Si O O O O Si O O Si Si O O Si O O Si Si Si Si O Si O O O O O O Si Si O O O Si O O O O O Si O O O O O Si O O Hf O Hf Hf Hf Hf O O O O O O O O O O O Hf O O O O O O O O O O O O O O Hf Hf Hf O O O O O Hf Hf Hf O O O O O Hf Hf Hf Hf Hf Hf O Hf O Hf Hf O O O O O Hf Hf O O Hf O O O O Ti Ti Ti Be O O O O O O O O O O Be Ti O Ti Ti O O", "tags": "0110100111100100111001010110001111000011111110111000011100000000001110012211112111212112212221211212122112122121212112121221222211221111212221121111111111111111111111", "positions_angstrom": [[1.5, 6.109, 8.833], [10.088, 9.483, 12.016], [7.687, 10.381, 12.442], [9.453, 1.032, 5.506], [7.132, 5.444, 10.681], [4.208, 8.184, 6.511], [9.647, 2.476, 6.301], [7.065, 6.572, 11.854], [9.938, 7.902, 11.72], [4.003, 9.359, 10.868], [8.146, 4.627, 9.694], [3.072, 6.487, 8.699], [7.533, 4.379, 8.202], [0.261, 7.062, 12.837], [8.498, 3.562, 5.887], [2.8, 2.696, 7.825], [2.356, 1.633, 10.189], [0.635, 3.275, 11.318], [5.712, 7.44, 11.689], [9.347, 2.106, 7.864], [7.524, 4.675, 6.616], [9.574, 3.081, 11.74], [7.769, 8.031, 7.944], [3.023, 3.44, 12.221], [6.704, 9.218, 7.974], [0.031, 6.625, 9.109], [8.376, 7.518, 11.697], [3.265, 4.152, 5.74], [8.193, 6.123, 6.231], [9.105, 8.671, 5.704], [1.946, 2.35, 11.601], [5.2, 10.576, 13.312], [9.054, 0.341, 10.003], [6.374, 0.903, 12.507], [9.963, 10.041, 6.017], [0.976, 9.902, 5.498], [5.645, 8.907, 6.789], [2.952, 1.328, 8.689], [5.832, 0.882, 10.99], [1.77, 1.198, 12.774], [7.667, 5.736, 14.856], [4.188, 7.788, 11.268], [9.064, 0.167, 11.608], [2.85, 4.172, 13.668], [9.514, 5.473, 9.533], [2.338, 2.895, 6.268], [6.695, 2.335, 13.057], [3.691, 6.735, 10.162], [7.077, 6.043, 13.387], [3.351, 7.867, 7.864], [0.69, 3.065, 6.136], [9.98, 10.101, 7.639], [4.397, 5.188, 6.379], [5.062, 10.307, 10.088], [5.997, 9.173, 9.413], [9.278, 6.044, 15.022], [5.934, 4.643, 6.176], [2.359, 10.478, 6.113], [3.961, 5.355, 7.947], [3.424, 9.337, 5.691], [2.252, 0.192, 7.745], [2.692, 1.472, 5.518], [4.458, 0.77, 8.953], [8.807, 7.499, 6.838], [10.143, 7.243, 7.701], [4.354, 6.725, 5.764], [0.105, 7.718, 10.277], [8.608, 3.259, 10.423], [9.601, 1.528, 12.209], [9.003, 0.622, 8.421], [7.481, 0.161, 7.991], [7.532, 4.108, 15.09], [4.662, 5.609, 22.835], [5.812, 3.858, 23.26], [8.864, 9.467, 19.155], [8.839, 3.01, 16.404], [1.368, 7.385, 17.578], [0.994, 10.781, 17.812], [11.062, 3.868, 23.264], [2.237, 10.842, 19.566], [5.228, 8.978, 17.56], [2.442, 9.16, 17.533], [3.37, 3.866, 23.21], [10.485, 8.88, 18.011], [6.132, 5.609, 21.446], [8.026, 4.684, 17.483], [10.054, 0.644, 19.409], [6.131, 9.111, 21.443], [11.058, 10.867, 23.258], [6.252, 10.78, 17.63], [8.616, 10.865, 23.209], [8.658, 9.115, 21.252], [6.133, 2.112, 21.441], [2.447, 5.511, 17.629], [3.367, 10.862, 23.206], [4.46, 2.772, 17.411], [4.872, 7.4, 19.398], [3.411, 2.118, 21.251], [2.299, 7.391, 19.484], [3.409, 9.116, 21.246], [4.715, 11.028, 19.016], [5.809, 10.861, 23.256], [5.807, 7.359, 23.258], [10.563, 5.939, 18.329], [6.396, 7.369, 17.714], [1.997, 10.867, 21.733], [8.715, 10.523, 15.486], [8.66, 5.613, 21.254], [11.058, 7.364, 23.26], [6.657, 10.277, 15.505], [8.615, 7.368, 23.209], [5.354, 5.603, 17.744], [7.25, 3.862, 21.734], [3.517, 2.215, 19.189], [2.0, 3.868, 21.735], [7.3, 10.67, 19.539], [7.858, 7.268, 19.242], [8.662, 2.117, 21.253], [10.327, 9.78, 14.666], [8.619, 3.865, 23.21], [6.168, 3.794, 18.077], [4.66, 9.11, 22.832], [9.91, 9.114, 22.837], [8.852, 5.276, 19.17], [7.246, 7.361, 21.734], [9.913, 5.614, 22.838], [3.366, 7.366, 23.202], [4.665, 2.111, 22.834], [2.006, 2.225, 17.779], [3.794, 5.658, 19.184], [7.248, 10.863, 21.734], [0.881, 9.116, 21.447], [7.167, 2.118, 17.345], [7.36, 3.958, 19.714], [4.832, 7.962, 14.93], [2.22, 3.926, 19.65], [9.914, 2.116, 22.838], [3.751, 9.146, 19.09], [0.883, 2.12, 21.447], [3.411, 5.611, 21.249], [1.995, 7.365, 21.73], [7.87, 9.397, 17.4], [10.696, 3.791, 16.564], [0.881, 5.615, 21.445], [3.193, 7.615, 12.528], [3.288, 7.356, 14.282], [0.402, 6.053, 14.31], [1.451, 10.502, 14.148], [9.686, 2.087, 19.924], [3.632, 5.534, 14.032], [9.712, 1.029, 16.907], [8.597, 1.862, 14.791], [10.02, 3.492, 19.222], [7.048, 6.74, 15.974], [1.709, 0.849, 15.8], [4.771, 3.853, 19.598], [3.331, 3.057, 14.77], [8.992, 3.9, 12.97], [1.57, 7.042, 15.472], [7.848, 3.088, 13.757], [1.037, 4.217, 18.072], [4.386, 0.585, 16.178], [4.925, 9.823, 14.88], [3.225, 1.996, 16.157], [2.845, 9.413, 14.4], [1.271, 4.516, 13.933]]}, "run_times": ["melt and quench of 2 cells with the learned potential PET-MAD, 64 runs (166 atoms): 2,324 to 5,666 s each on 4 vCPUs (AMD EPYC, Intel Xeon).", "r²SCAN relaxation, 128 runs (166 atoms): 115 to 806 s each on 16 vCPUs (AMD EPYC, Intel Xeon).", "HSE06 single point, 4 runs (166 atoms): 637 to 804 s each on 16 vCPUs (AMD EPYC, Intel Xeon)."]}